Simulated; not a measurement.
{"formula": "Sr2Mg4Ge3Si", "space_group": "P-4m2", "property": "Bader charges", "method": {"name": "r²SCAN, with Bader's analysis of the density", "program": "our DFT code", "known_error": "In our tests on over 100 crystals, our DFT code's and VASP's mean charges of an element differed by 0.01 e in the median, and by about 0.3 e at most, in perchlorates, where our DFT code's match a calculation with all the electrons."}, "notes": ["Sites are numbered by element in the order of the structure's list, and are given only where an element's atoms differ by 0.05 e or more.", "A Bader charge is not an oxidation state: in a salt it's usually smaller, and in an alloy it also counts how the atoms share the space.", "Our own script averages the atoms' charges, and gives any maximum of the density on a bond between two like atoms of a non-metal or metalloid to those atoms.", "Electrons between the atoms, as in an electride, count as an atom's unless the density has a maximum there."], "structure": {"cell": {"a": 4.528, "c": 11.324}, "sites": [["Sr", "2g", 0, 0.5, 0.2573], ["Mg", "1a", 0, 0, 0], ["Mg", "1b", 0.5, 0.5, 0], ["Mg", "2g", 0, 0.5, 0.6311], ["Ge", "1c", 0.5, 0.5, 0.5], ["Ge", "2g", 0, 0.5, 0.8617], ["Si", "1d", 0, 0, 0.5]], "relaxed_in": "r²SCAN", "starting_structure": "a calculated one from the Alexandria database"}, "values": {"mean_charges_e": {"Sr": 1.37, "Mg": 1.5, "Ge": -2.37, "Si": -1.65}, "charges_of_unlike_sites_e": {"Ge1": -1.54, "Ge2": -2.79}, "mean_basin_volumes_Å3": {"Sr": 20.8, "Mg": 7.2, "Ge": 42.5, "Si": 34.5}}, "ground_state": {"method": "r²SCAN", "program": "our DFT code", "energy_above_hull_meV_per_atom": 58, "magnetic_order": "none"}, "run_times": {"this_property": ["Our DFT code, r²SCAN single point with Bader charges (10 atoms, 384 k-points): 28 s on 4 vCPUs (AMD EPYC)."]}}